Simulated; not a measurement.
{"formula": "Ag2Br2F", "space_group": "Pnma", "property": "plasma frequency and Fermi velocity", "method": {"name": "r²SCAN", "program": "The DFT code and BoltzTraP2 26.3.1", "known_error": "In our tests on 28 metals, its plasma frequencies missed the measured ones by 13% in the median and were mostly too high, most of all in the magnets Fe and FeSn, at 1.7 and 2.6 times the measured."}, "notes": ["BoltzTraP2 interpolated the bands from 234 irreducible k-points. The sums over the Fermi surface are at 300 K, without spin–orbit coupling. The plasma frequency is Drude's, unscreened. All electrons are taken to have one mean free path λ, which isn't calculated. Correlations that make electrons heavier are left out."], "caution": "The crystal's structure or ground state is in some doubt; see the notes after the results.", "values": {"plasma_frequency_eV": 1.8, "rms_fermi_velocity_1e5_m_per_s": 1.96, "resistivity_times_mean_free_path_1e-16_ohm_m2": 36.7, "lowest_plasma_frequency_eV": 0.92, "highest_plasma_frequency_eV": 2.41, "resistivity_times_mean_free_path_along_best_axis_1e-16_ohm_m2": 26.7, "resistivity_times_mean_free_path_along_worst_axis_1e-16_ohm_m2": 93.4}, "structure": {"cell": {"a": 7.202, "b": 5.991, "c": 10.367}, "sites": [["Ag", "4c", 0.0434, 0.25, 0.2296], ["Ag", "4c", 0.1434, 0.25, 0.5755], ["Br", "4c", 0.321, 0.25, 0.0574], ["Br", "4c", 0.459, 0.25, 0.7073], ["F", "4c", 0.2771, 0.25, 0.3884]], "relaxed_in": "r²SCAN", "starting_structure": "a calculated one from the Alexandria database"}, "ground_state": {"method": "r²SCAN", "program": "dft", "energy_above_hull_meV_per_atom": 22, "magnetic_order": "none"}, "notes_on_the_results": {"notes": ["The plasma frequency is 2.41 eV along a, 1.75 along b and 0.92 along c, with a root mean square of 1.80. On their own k-mesh, these sums have 0.72 states per eV and atom at the Fermi level.", "The resistivity times λ is 26.7 × 10⁻¹⁶ Ω m² along a, 29.7 along b and 93.4 along c, with a harmonic mean of 36.7.", "The remaining notes are on the crystal's structure and ground state.", "By the formula's charges, there are holes on its Ag or its anions, which r²SCAN may spread too far. So the real crystal may have moments or a gap, as most other salts with such holes do in our calculations."]}, "run_times": {"this_property": ["r²SCAN single point with band energies, 5 runs (20 atoms, 96 k-points): from 23 s (bands at 42 k-points) to 71 s (bands at 320 k-points) on 16 vCPUs, summing to 3.6 min.", "BoltzTraP2, band interpolation and Boltzmann transport, 3 runs (20 atoms, 10 bands): from 2 s (42 irreducible k-points) to 3 s (234 irreducible k-points) on 4 vCPUs (AMD EPYC), summing to 7 s.", "Together these used 58 vCPU-minutes."]}}